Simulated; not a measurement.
{"formula": "La2Pt2In", "space_group": "P4/mbm", "property": "plasma frequency and Fermi velocity", "method": {"name": "r²SCAN", "program": "The DFT code and BoltzTraP2 26.3.1", "known_error": "In our tests on 28 metals, its plasma frequencies missed the measured ones by 13% in the median and were mostly too high, most of all in the magnets Fe and FeSn, at 1.7 and 2.6 times the measured."}, "notes": ["BoltzTraP2 interpolated the bands from 1430 irreducible k-points. The sums over the Fermi surface are at 300 K, without spin–orbit coupling. The plasma frequency is Drude's, unscreened. All electrons are taken to have one mean free path λ, which isn't calculated. Correlations that make electrons heavier are left out."], "caution": "The crystal's structure or ground state is in some doubt; see the notes after the results.", "structure": {"cell": {"a": 7.94, "c": 3.931}, "sites": [["La", "4g", 0.1738, 0.6738, 0], ["Pt", "4h", 0.3698, 0.8698, 0.5], ["In", "2b", 0, 0, 0.5]], "relaxed_in": "r²SCAN", "starting_structure": "a calculated one from the Alexandria database"}, "values": {"plasma_frequency_eV": 3.79, "rms_fermi_velocity_1e5_m_per_s": 4.55, "resistivity_times_mean_free_path_1e-16_ohm_m2": 16.9, "lowest_plasma_frequency_eV": 3.63, "highest_plasma_frequency_eV": 4.09, "resistivity_times_mean_free_path_along_best_axis_1e-16_ohm_m2": 16.0, "resistivity_times_mean_free_path_along_worst_axis_1e-16_ohm_m2": 17.4}, "ground_state": {"method": "r²SCAN", "program": "dft", "energy_above_hull_meV_per_atom": 10, "magnetic_order": "none"}, "notes_on_the_results": {"notes": ["The plasma frequency is 3.63 eV in the ab plane and 4.09 along c, with a root mean square of 3.79. On their own k-mesh, these sums have 0.66 states per eV and atom at the Fermi level.", "The resistivity times λ is 17.4 × 10⁻¹⁶ Ω m² in the ab plane and 16.0 along c, with a harmonic mean of 16.9.", "The remaining notes are on the crystal's structure and ground state.", "Learned potentials relaxed some other structures of this formula and put them higher, and DFT didn't calculate them, so one may still be lower."]}, "run_times": {"this_property": ["r²SCAN single point with band energies (10 atoms, 180 k-points, bands at 42 k-points): 24 s on 4 vCPUs (AMD EPYC).", "r²SCAN single point with band energies, 9 runs (10 atoms, 180 k-points): from 13 s (bands at 320 k-points) to 27 s (bands at 715 k-points) on 16 vCPUs (AMD EPYC), summing to 3.0 min.", "BoltzTraP2, band interpolation and Boltzmann transport, 5 runs (10 atoms, 8 bands): from 4 s (42 irreducible k-points) to 28 s (1,430 irreducible k-points) on 4 vCPUs (AMD EPYC), summing to 48 s.", "Together these used 53 vCPU-minutes."]}}